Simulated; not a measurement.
{"formula": "CrO2", "space_group": "P4_2/mnm", "property": "the band gap in LAK, TASK, mTASK or HLE17, semilocal stand-ins for a hybrid", "method": {"name": "a meta-GGA made for gaps, starting from the crystal as relaxed in r²SCAN+U (U = 1 eV on Cr)", "program": "VASP 6.6.1", "settings": {"functional": "mTASK"}, "run_in": "mTASK", "in_general": "Each meta-GGA is self-consistent on the ground state's structure and magnetic order, without spin–orbit coupling. In our tests against measured gaps, mean errors for s–p semiconductors and wide-gap insulators were: TASK +0.1 and −0.5 eV, mTASK +0.4 and +0.5, LAK −0.2 and −2.4, HLE17 −0.3 and −1.7, and r²SCAN −0.6 and −2.5. All were low for oxides with empty d shells, and TASK averaged −0.7 in oxides and fluorides. VASP gives the levels, and our own scripts find the band edges. Any check in GPAW calls Libxc through a wrapper of our own for LAK and HLE17, and makes some of its PAW files afresh."}, "values": {"band_gap_in_mTASK_in_eV": 0, "excess_of_the_least_direct_gap_over_the_band_gap_in_mTASK_in_eV": null}, "structure": {"cell": {"a": 4.41, "c": 2.925}, "sites": [["Cr", "2a", 0, 0, 0], ["O", "4f", 0.3025, 0.3025, 0]], "relaxed_in": "r²SCAN+U (U = 1 eV on Cr)", "starting_structure": "a measured one from the Crystallography Open Database"}, "notes_on_the_results": {"notes": ["Band gap in mTASK, by VASP, on the structure and in the magnetic order that r²SCAN+U gave: none, so it is a metal. It is a half-metal, with a gap of 4.15 eV in the minority spin. It keeps the ground state's symmetry and order of moments, so a gapped state with the orbitals or the charges ordered otherwise would be missed. It has no U, but was started by a run in r²SCAN with one, in the ground state's filling of the d orbitals, and kept that filling.", "Band gap in r²SCAN+U itself, by our DFT code in the ground state: none, so it is a metal.", "Moments within atomic spheres in mTASK: Cr 2.05 μB (r²SCAN+U has 1.91), O 0.26 μB (r²SCAN+U has 0.16)."]}, "run_times": {"this_calculation": ["VASP, mTASK ground state and band-edge search, including its r²SCAN+U start (6 atoms, 350 k-points, spin-polarised): 4.3 min on 16 vCPUs (AMD EPYC)."]}}